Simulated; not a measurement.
{"series": "TiCpCl3* → TiCpCl2* + Cl* (Cp is cyclopentadienyl, C5H5) on Al₃Ti(110)", "what_changes": "the layer that covers the face", "about": "These values are gathered from the members' own records, and the series may have further members that aren't given here. A pair of members is compared in the methods that have both. The methods disagree on it if two put it in opposite orders, each by more than any stated margin, and it's otherwise too close to tell if one is within that margin. Signs are counted likewise. A percentage is null where the mean size is within the margin. Agreement between methods doesn't show that they're right.", "quantities": [{"quantity": "the top above the free molecule, in eV", "methods_and_checks": ["Plane-wave PAW DFT. rev-vdW-DF2 made the structures and vibrations, from starts that learned potentials proposed, and r²SCAN+rVV10, optB88-vdW and RPBE are single points on those structures. optB88-vdW is close kin to rev-vdW-DF2, so their agreement shows little. RPBE has no dispersion, so it binds large fragments too weakly, to the slab and to each other. A star marks what is adsorbed. Energies are electronic, with no zero-point energy unless they say so. PET-MAD ran with D3 dispersion. A covered cell keeps its whole layer, and no barrier to getting through that is counted. Against 15 barriers of small molecules on Ru, Rh, Ir and NiAl, derived from measurements (three are those of functionals that match molecular beams, one of them RPBE), the mean absolute error was 0.41 eV (46% of the mean size) in rev-vdW-DF2, 0.50 (55%) in r²SCAN+rVV10, 0.35 (39%) in optB88-vdW and 0.16 (18%) in RPBE. On average rev-vdW-DF2 put the 7 from the gas 0.56 eV (77%) too low, the 5 splittings on the surface 0.29 eV (31%) too low and the 3 recombinations 0.28 eV (22%) too high. In rev-vdW-DF2, 29 differences between them of over 0.2 eV (0.87 on average) were 58% off, and 86% had the right sign. So rev-vdW-DF2 missed our pass mark (0.2 eV and 25%, with differences under 50% off and 85% right in sign). RPBE met it. Trends between faces are barely tested. No measured case had a halogen, a precursor or a large ligand, or was on Mo or a silicide. That check is of clean faces. Among spectators only two values were checked, water's binding among O on Ru and CO's barrier to burning among O on Rh (with 0.44 of a layer, against the measured 0.5), and the mean absolute error was 0.18 eV (20% of the mean size) in rev-vdW-DF2, 0.33 (37%) in r²SCAN+rVV10, 0.18 (21%) in optB88-vdW and 0.27 (30%) in RPBE. These are too few for a pass."], "members": [{"member": "none", "r²SCAN+rVV10": -0.72, "optB88-vdW": -0.78, "RPBE": 0.47}, {"member": "CH3CH(CH2)CH3*, 4 in the cell, or 2.9 a nm² (CH3CH(CH2)CH3 is isobutyl, C4H9)", "note": "Its own record lists doubts. ", "rev-vdW-DF2": -0.42, "r²SCAN+rVV10": -0.75, "optB88-vdW": -0.67, "RPBE": 1.99}, {"member": "C2H5*, 7 in the cell, or 5.0 a nm²", "note": "Its own record lists doubts. ", "rev-vdW-DF2": 0.23, "r²SCAN+rVV10": 0.01, "optB88-vdW": -0.02, "RPBE": 1.57}, {"member": "CH3*, 10 in the cell, or 7.1 a nm²", "note": "Its own record lists doubts. ", "rev-vdW-DF2": 0.51, "r²SCAN+rVV10": 0.26, "optB88-vdW": 0.37, "RPBE": 1.76}, {"member": "H*, 24 in the cell, or 17.1 a nm²", "note": "Its own record lists doubts. ", "rev-vdW-DF2": -0.89, "r²SCAN+rVV10": -1.27, "optB88-vdW": -1.02, "RPBE": 0.36}, {"member": "Ti*, 25 in the cell, or 17.9 a nm²", "note": "Its own record lists doubts. ", "rev-vdW-DF2": -4.83, "r²SCAN+rVV10": -5.05, "optB88-vdW": -4.87, "RPBE": -2.93}]}]}